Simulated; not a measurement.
{"series": "Exchange of hydroxide, oxide or water for C₄H₆O₅, to give M(IV) with 1 × L-malate, at a net charge of 0", "what_changes": "the element M", "about": "These values are gathered from the members' own records, and the series may have further members that aren't given here. A pair of members is compared in the methods that have both. The methods disagree on it if two put it in opposite orders, each by more than any stated margin, and it's otherwise too close to tell if one is within that margin. Signs are counted likewise. A percentage is null where the mean size is within the margin. Agreement between methods doesn't show that they're right.", "quantities": [{"quantity": "log₁₀ K of exchange, with 12 outer waters", "methods_and_checks": ["Single points in def2-TZVPD and SMD water, with any CCSD(T) in a local approximation (DLPNO) and near its basis limit, on B3LYP-D4's structures and vibrations of the lowest forms that a learned potential proposed, at 25 °C. Any CCSD(T) has ωB97M-V's outer waters. All methods share their arrangements, which scatter by about 6 kJ/mol a solute, so small differences between members may be chance. We found too few measured constants of this sort to check it. As a rough guide, this is the check of our binding constants. Against 553 binding constants that were measured, or follow from measured constants, ωB97M-V's values with 12 outer waters were 2.5 powers of ten off on average (50% of their mean size), with a mean error of +1.8.", {"for": ["Ti"], "about": "The local approximation can err more for a metal's oxo ions than for other species. On seven such reactions it was within 0.04 eV of canonical CCSD(T) for four, and off by 1.0, 2.2 and 2.3 powers of ten for the rest, the last being for HMnO₄'s pKa with no outer waters, which it puts at −2.0 against the canonical −4.3 (about 50% off)."}], "members": [{"member": "Si", "note": "[Si(OH)₄] + C₄H₆O₅ ⇌ [Si(C₄H₄O₅)(OH)₂(H₂O)] + H₂O.", "ωB97M-V": -2.2, "PBE0-D3(BJ)": -3.1, "r²SCAN-D4": -3.2, "CCSD(T)": -2.4}, {"member": "Ti", "note": "[Ti(OH)₄(H₂O)₂] + C₄H₆O₅ ⇌ [Ti(C₄H₃O₅)(OH)(H₂O)₂] + 3 H₂O.", "ωB97M-V": 9.4, "PBE0-D3(BJ)": 12.0, "r²SCAN-D4": 9.4, "CCSD(T)": 13.0}, {"member": "Ge", "note": "[Ge(OH)₄] + C₄H₆O₅ ⇌ [Ge(C₄H₅O₅)(OH)₃] + H₂O.", "ωB97M-V": 0.3, "PBE0-D3(BJ)": 0.0, "r²SCAN-D4": 0.3}, {"member": "Zr", "note": "[Zr(OH)₄(H₂O)₂] + C₄H₆O₅ ⇌ [Zr(C₄H₄O₅)(OH)₂(H₂O)₂] + 2 H₂O.", "ωB97M-V": 7.9, "PBE0-D3(BJ)": 8.3, "r²SCAN-D4": 6.4, "CCSD(T)": 8.6}, {"member": "Hf", "note": "[Hf(OH)₄(H₂O)₂] + C₄H₆O₅ ⇌ [Hf(C₄H₃O₅)(OH)(H₂O)₃] + 2 H₂O.", "ωB97M-V": 11.9, "PBE0-D3(BJ)": 11.9, "r²SCAN-D4": 11.0, "CCSD(T)": 12.4}], "agreement": {"margin": 0.5, "all methods": {"on_each_member's_sign": {"agree": 4, "disagree": 0, "too_close_to_tell": 1}, "on_each_pair's_order": {"agree": 9, "disagree": 1}}, "PBE0-D3(BJ) against ωB97M-V": {"on_each_member's_sign": {"agree": 4, "disagree": 0, "too_close_to_tell": 1}, "on_each_pair's_order": {"agree": 9, "disagree": 0, "too_close_to_tell": 1}, "mean_difference": 0.36, "mean_absolute_difference_as_percent_of_the_mean_size": 13.2, "mean_absolute_difference_in_changes_between_members_as_percent_of_their_mean_size": 20.6}, "r²SCAN-D4 against ωB97M-V": {"on_each_member's_sign": {"agree": 4, "disagree": 0, "too_close_to_tell": 1}, "on_each_pair's_order": {"agree": 10, "disagree": 0}, "mean_difference": -0.68, "mean_absolute_difference_as_percent_of_the_mean_size": 10.7, "mean_absolute_difference_in_changes_between_members_as_percent_of_their_mean_size": 10.7}, "CCSD(T) against ωB97M-V": {"on_each_member's_sign": {"agree": 4, "disagree": 0}, "on_each_pair's_order": {"agree": 5, "disagree": 1}, "mean_difference": 1.15, "mean_absolute_difference_as_percent_of_the_mean_size": 15.9, "mean_absolute_difference_in_changes_between_members_as_percent_of_their_mean_size": 26.5}}}, {"quantity": "log₁₀ K of exchange, with no outer waters", "methods_and_checks": ["Single points in def2-TZVPD and SMD water, with any CCSD(T) in a local approximation (DLPNO) and near its basis limit, on B3LYP-D4's structures and vibrations of the lowest forms that a learned potential proposed, at 25 °C. Each species' form was chosen by ωB97M-V, allowing for outer waters, and so needn't be its lowest without them, or in another method. We found too few measured constants of this sort to check it. As a rough guide, this is the check of our binding constants. Against 553 binding constants that were measured, or follow from measured constants, ωB97M-V's values with no outer waters were 9.3 powers of ten off on average (185% of their mean size), with a mean error of +9.3.", {"for": ["Ti"], "about": "The local approximation can err more for a metal's oxo ions than for other species. On seven such reactions it was within 0.04 eV of canonical CCSD(T) for four, and off by 1.0, 2.2 and 2.3 powers of ten for the rest, the last being for HMnO₄'s pKa with no outer waters, which it puts at −2.0 against the canonical −4.3 (about 50% off)."}], "members": [{"member": "Si", "note": "[Si(OH)₄] + C₄H₆O₅ ⇌ [Si(C₄H₄O₅)(OH)₂(H₂O)] + H₂O.", "ωB97M-V": -4.3, "PBE0-D3(BJ)": -4.7, "r²SCAN-D4": -4.7, "LC-ωPBE-D3(BJ)": -4.0, "CCSD(T)": -4.5}, {"member": "Ti", "note": "[Ti(OH)₄(H₂O)₂] + C₄H₆O₅ ⇌ [Ti(C₄H₃O₅)(OH)(H₂O)₂] + 3 H₂O.", "ωB97M-V": 10.5, "PBE0-D3(BJ)": 11.8, "r²SCAN-D4": 11.0, "LC-ωPBE-D3(BJ)": 12.5, "CCSD(T)": 14.1}, {"member": "Ge", "note": "[Ge(OH)₄] + C₄H₆O₅ ⇌ [Ge(C₄H₅O₅)(OH)₃] + H₂O.", "ωB97M-V": -2.7, "PBE0-D3(BJ)": -3.0, "r²SCAN-D4": -2.6, "LC-ωPBE-D3(BJ)": -3.0, "CCSD(T)": -3.5}, {"member": "Zr", "note": "[Zr(OH)₄(H₂O)₂] + C₄H₆O₅ ⇌ [Zr(C₄H₄O₅)(OH)₂(H₂O)₂] + 2 H₂O.", "ωB97M-V": 10.0, "PBE0-D3(BJ)": 9.9, "r²SCAN-D4": 9.6, "LC-ωPBE-D3(BJ)": 10.7, "CCSD(T)": 10.6}, {"member": "Hf", "note": "[Hf(OH)₄(H₂O)₂] + C₄H₆O₅ ⇌ [Hf(C₄H₃O₅)(OH)(H₂O)₃] + 2 H₂O.", "ωB97M-V": 9.5, "PBE0-D3(BJ)": 9.0, "r²SCAN-D4": 8.9, "LC-ωPBE-D3(BJ)": 10.0, "CCSD(T)": 9.9}], "agreement": {"margin": 0.5, "all methods": {"on_each_member's_sign": {"agree": 5, "disagree": 0}, "on_each_pair's_order": {"agree": 8, "disagree": 0, "too_close_to_tell": 2}}, "PBE0-D3(BJ) against ωB97M-V": {"on_each_member's_sign": {"agree": 5, "disagree": 0}, "on_each_pair's_order": {"agree": 8, "disagree": 0, "too_close_to_tell": 2}, "mean_difference": 0.0, "mean_absolute_difference_as_percent_of_the_mean_size": 7.0, "mean_absolute_difference_in_changes_between_members_as_percent_of_their_mean_size": 9.2}, "r²SCAN-D4 against ωB97M-V": {"on_each_member's_sign": {"agree": 5, "disagree": 0}, "on_each_pair's_order": {"agree": 8, "disagree": 0, "too_close_to_tell": 2}, "mean_difference": -0.16, "mean_absolute_difference_as_percent_of_the_mean_size": 5.4, "mean_absolute_difference_in_changes_between_members_as_percent_of_their_mean_size": 6.4}, "LC-ωPBE-D3(BJ) against ωB97M-V": {"on_each_member's_sign": {"agree": 5, "disagree": 0}, "on_each_pair's_order": {"agree": 8, "disagree": 0, "too_close_to_tell": 2}, "mean_difference": 0.64, "mean_absolute_difference_as_percent_of_the_mean_size": 10.3, "mean_absolute_difference_in_changes_between_members_as_percent_of_their_mean_size": 11.8}, "CCSD(T) against ωB97M-V": {"on_each_member's_sign": {"agree": 5, "disagree": 0}, "on_each_pair's_order": {"agree": 8, "disagree": 0, "too_close_to_tell": 2}, "mean_difference": 0.72, "mean_absolute_difference_as_percent_of_the_mean_size": 15.1, "mean_absolute_difference_in_changes_between_members_as_percent_of_their_mean_size": 22.7}}}, {"quantity": "the product's shortest bond from the centre to that ligand, in Å", "methods_and_checks": ["B3LYP-D4 in C-PCM water, with no outer waters. Each species' form was chosen by ωB97M-V, allowing for outer waters, and so needn't be its lowest without them, or in another method."], "members": [{"member": "Si", "note": "In [Si(C₄H₄O₅)(OH)₂(H₂O)].", "B3LYP-D4": 1.665}, {"member": "Ti", "note": "In [Ti(C₄H₃O₅)(OH)(H₂O)₂].", "B3LYP-D4": 1.825}, {"member": "Ge", "note": "In [Ge(C₄H₅O₅)(OH)₃].", "B3LYP-D4": 1.792}, {"member": "Zr", "note": "In [Zr(C₄H₄O₅)(OH)₂(H₂O)₂].", "B3LYP-D4": 2.139}, {"member": "Hf", "note": "In [Hf(C₄H₃O₅)(OH)(H₂O)₃].", "B3LYP-D4": 2.04}]}]}